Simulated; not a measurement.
{"formula": "In2CrSnBr6", "space_group": "P-1", "property": "orbital make-up of the electronic states", "method": {"name": "r²SCAN+U+rVV10 (U = 1 eV on Cr), with Löwdin's projections of the states", "program": "our DFT code", "known_error": "In our tests on eleven compounds of Cr to Ni, VASP's U, which acts on other orbitals than our DFT code's, gave the d states 1 to 9 points more of the valence edge, in one made the lowest empty state another band's, and moved the d states' centre up by up to 0.4 eV and the anion's p down by up to 0.6 in the five where those were compared, while another choice of orbitals often changes a share by 10 to 60% of itself."}, "notes": ["Our DFT code projects the states on free atoms' orbitals, made orthogonal by Löwdin's method, and our own script averages over energy, so counts and shares are approximate.", "A shell's centre is the mean energy of the middle 80% of its filled states, over all its element's atoms, and its marks are the means around their 10% and 90% points. Its count includes its share of the bonds, so a formally empty shell has one too.", "Energies are from the valence-band top, and states are counted down to −17 eV. A shell may have gaps between its marks, so its centre is a mean and needn't be a level. Weight in a distant band can pull a mark far out, and the centre too.", "The U lowers the filled states of the shell that it acts on and raises the empty ones, so these figures depend on its size.", "The shares of the highest filled and the lowest empty state are means over any states that are degenerate with them. Those within 0.3 eV can differ, since a flatter band nearby can outweigh that state.", "The rest of the states lies in shells that aren't named, such as most elements' outer s, or in no orbital, as between the atoms. Most metals' empty p shells aren't projected on, so their neighbours' counts and shares take in part of that weight.", "These states are calculated without spin–orbit coupling, which would split Br 4p, In 5p and Sn 5p.", "The remaining notes are on the crystal's structure and ground state.", "In our tests on five chlorides and bromides, the gap in r²SCAN with a U was up to 1.5 eV too narrow.", "r²SCAN+U+rVV10 can choose the wrong magnetic order, or give one to a crystal that really has none.", "With a U, an order of the d orbitals can distort a crystal far more than it really does."], "caution": "The crystal's structure or ground state is in some doubt; see the notes after the results.", "values": {"filled_shells": {"In 5s": {"electrons_per_atom": 1.9, "centre_eV": -2.54, "lower_mark_eV": -4.8, "upper_mark_eV": -0.4}, "In 5p": {"electrons_per_atom": 0.8, "centre_eV": null, "lower_mark_eV": null, "upper_mark_eV": -1.5}, "Cr 3d": {"electrons_per_atom": 4.7, "centre_eV": -1.73, "lower_mark_eV": -3.9, "upper_mark_eV": -0.4}, "Sn 5s": {"electrons_per_atom": 1.9, "centre_eV": -5.54, "lower_mark_eV": -7.8, "upper_mark_eV": -1.0}, "Sn 5p": {"electrons_per_atom": 1.5, "centre_eV": null, "lower_mark_eV": null, "upper_mark_eV": -1.4}, "Br 4p": {"electrons_per_atom": 5.4, "centre_eV": -2.74, "lower_mark_eV": -4.4, "upper_mark_eV": -1.2}}, "shares_within_0.3_eV_of_the_valence_band_top_percent": {"Br 4p": 37, "Cr 3d": 37, "In 5s": 17, "Sn 5p": 3, "Sn 5s": 2, "In 5p": 1, "the rest": 3}, "shares_within_0.3_eV_of_the_conduction_band_bottom_percent": {"Cr 3d": 56, "Br 4p": 22, "Sn 5p": 11, "In 5p": 2, "In 5s": 1, "the rest": 8}, "shares_of_the_highest_filled_state_percent": {"Cr 3d": 48, "Br 4p": 32, "Sn 5p": 6, "Sn 5s": 5, "In 5s": 4, "the rest": 5}, "shares_of_the_lowest_empty_state_percent": {"Cr 3d": 56, "Br 4p": 17, "Sn 5p": 14, "In 5p": 3, "In 5s": 1, "the rest": 9}, "other_spins_edge_below_the_valence_band_top_eV": 0.32, "other_spins_edge_above_the_conduction_band_bottom_eV": 1.0, "top_and_bottom_have_opposite_spins": false}, "structure": {"cell": {"a": 7.195, "b": 7.678, "c": 12.608, "alpha": 98.82, "beta": 95.38, "gamma": 113.06}, "sites": [["In", "2i", 0.0959, 0.281, 0.4109], ["In", "2i", 0.3729, 0.7806, 0.1419], ["Cr", "1a", 0, 0, 0], ["Cr", "1f", 0.5, 0, 0.5], ["Sn", "2i", 0.332, 0.523, 0.7834], ["Br", "2i", 0.0666, 0.6544, 0.3226], ["Br", "2i", 0.2132, 0.0937, 0.1852], ["Br", "2i", 0.2127, 0.3356, 0.9674], ["Br", "2i", 0.2573, 0.8229, 0.8875], ["Br", "2i", 0.2971, 0.1238, 0.6165], ["Br", "2i", 0.3939, 0.6964, 0.5789]], "relaxed_in": "r²SCAN+U+rVV10 (U = 1 eV on Cr)", "starting_structure": "a calculated one from the Alexandria database"}, "ground_state": {"method": "r²SCAN+U+rVV10", "program": "our DFT code", "energy_above_hull_meV_per_atom": 52, "magnetic_order": "ferromagnetic", "kind_of_order_is_decided_in_this_method": false}, "notes_on_the_results": {"notes": ["Part of In 5p lies far down, among the s bands, which pull its lower mark down to −15.1 eV, and can pull its centre too, which comes out at −4.76 eV, so neither is given as a value.", "Part of Sn 5p lies far down, among the s bands, which pull its lower mark down to −14.1 eV, and can pull its centre too, which comes out at −4.47 eV, so neither is given as a value.", "The remaining notes are on the crystal's structure and ground state.", "The crystal's relaxation began in space group R-3 with 10 atoms in the primitive cell, and didn't keep that symmetry.", "The magnetic order is undecided, since the runs disagree on how the lowest states rank.", "The electrons with a U may settle in several states, and this is the lowest that a search found in this cell."]}, "run_times": {"this_property": ["Our DFT code, r²SCAN+U+rVV10 single point with density of states (20 atoms, 48 k-points, 360-point k-mesh for the density of states, spin-polarised): 3.5 min on 16 vCPUs (Intel Xeon)."]}}